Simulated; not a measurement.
{"property": "capture of carriers at a defect's level", "host": "α-Al₂O₃", "formula": "Al2O3", "space_group": "R-3c", "defect": "C on a site of O next to Y on a site of Al", "symbol": "C_O–Y_Al", "level": "(+2/+1)", "method": "Every value is calculated by DFT, and not measured, in our plane-wave PAW DFT code. Each is under its method's name: the screened hybrid HSE06; DD-r²SCAN, which is r²SCAN with a share of 1/ε∞ = 0.322 of unscreened exact exchange; the middle-range hybrid HISS; or plain r²SCAN, whose gap is too narrow. The cell has 190 sites, on r²SCAN's lattice, with one mean-value k-point and smooth cutoffs centred on 510 eV (HSE06 and HISS) and 540 eV (DD-r²SCAN and r²SCAN). Each charge's start came from a search of many sites, shapes and spins in r²SCAN and HSE06, on an earlier build. HSE06 relaxed those starts. To find two states that a downhill path joins, one charge's structure is then given the other charge and relaxed. Each method relaxed both states at those spins, and followed each along the line through the minima, with closed shells kept unpolarised. Lower electronic states were searched for at both minima's structures, and not at the other points. The points take a looser SCF tolerance than the default, which moved a test's energy by under 0.2 meV. Where the carrier leaves its orbital on the defect, the difference of the two curves is extended as a straight line. Levels have Kumagai and Oba's correction (Phys. Rev. B 89, 195205), and count from that method's own band edges. The ions beyond the cell are added, as a second vibration that a point charge displaces, to the relaxation energies, Huang–Rhys factors, light, barriers and cross-sections. Cross-sections follow Alkauskas, Yan and Van de Walle (Phys. Rev. B 90, 075202), on each method's anharmonic curves. All take HSE06's electron–phonon coupling with the bands within 26 meV of the edge, uncorrected for the cell's charge, and a point charge's Sommerfeld factor at HSE06's harmonic mean mass. That analysis is by our own code. There is no spin–orbit coupling, dispersion term, vibrational entropy or narrowing of the gap by vibrations.", "lab_check": {"result": "This kind missed most of the marks that were set before it was compared with measurements. Only its levels passed. The figures are HSE06's, mostly for Si, Ge and GaN, and no gate oxide or silicon nitride was checked.", "levels": "Passed in HSE06 and DD-r²SCAN, and missed in the other two. 55 of 57 were found, and missed by 0.13 eV on average (10% of the gap), and by up to 0.67. DD-r²SCAN's missed by 0.13, HISS's by 0.18 and r²SCAN's by 0.28. Differences within a host missed by 0.14 eV, which is 90% of their mean size, though those over 0.2 eV had the right sign in 93% of pairs. The only three in oxides (Ga₂O₃ and ZnO) were all about 0.4 eV too shallow (34 to 71% of their depth). HSE06's gaps of GaN and AlN are 8% too narrow, and the other hybrids' 5 to 16% too wide. Oxides' gaps may be further off.", "relaxation_energies": "Missed. 20 were too large by 0.17 eV on average (53% of the measured mean), as an offset and not a factor, and the other hybrids' were larger still. In GaN about 0.07 eV of that comes from how the measured ones are defined. Changes within a host were good to 28%, and those over 0.1 eV had the right sign in 96% of pairs. Ten phonon energies were 37% too low, largely as they leave out the ions beyond the cell.", "light": "Missed. All 16 energies were too low, by 0.45 eV on average (17%; DD-r²SCAN's missed by 12% and HISS's by 11%) and by up to 1.3 in ZnO, though changes over 0.2 eV within a host all had the right sign. Ten widths in GaN were within 11% on average, but their order was unreliable.", "cross_sections": "Missed badly. 30 of 44 got a value. The 16 that release under three times their relaxation energy were off by a median factor of 10, and by up to 10⁵. The other 14 were off by a median factor of about 6,000, and by up to 10¹⁰ or more, nearly all too low, as were all 7 at attractive centres.", "barriers": "Missed. The cross-sections' own had a value for only 11, which missed by 0.02 eV on average, or as much as their size. Of the 16 classical barriers on the curves, 8 were under 0.1 eV, and the rest were 0.12 to 2.3 eV. So a high barrier or a small cross-section here doesn't show that the real capture is slow."}, "known_error": "A random sample, of 69 levels of 25 defects, was repeated in HSE06 in a cell about twice as large, at one k-point. In gaps over 2 eV the levels moved by 0.3% of the gap on average, the relaxation energies by 1.5% of their mean and the barriers by 5% of theirs. In narrower gaps those were 1.3%, 7% and 27%, the last mostly in a few cases. Cross-sections typically moved under twofold, but at worst by over 10⁵ (in Ge). By the later, fuller set of those repeats, about one in nine distances between the minima, and one in seven Huang–Rhys factors, moved by 10% or more. Searching 26 crossings in all coordinates changed their barriers by about 20% of their mean, and lowered 5 by over 0.1 eV. In a small cell, VASP's HSE06 repeated 172 sums of the two relaxation energies to 0.3% of their mean in the wider gaps, and to 0.5% in the narrower. In one more it ended in another electronic state, and was 55% higher. A barrier that rests on an extended curve is rough. Searching 61 defects again, with three times the random moves, found a lower state at 7 of their 183 stable charges (4%).", "definitions": "Q is the mass-weighted distance along the straight line from the higher charge's minimum (x = 0) to the lower's (x = 1). A charge's relaxation energy is its energy at the other's structure above its own minimum. Its phonon energy is from the cell's curvature along Q about that minimum, and its Huang–Rhys factor counts the phonons in its relaxation. A barrier on the curves is the least classical energy at which the two states meet, with the carrier at its band's edge. Tunnelling or a crossing off the line can make a real activation energy far lower, and a repulsive centre's field adds to it. Marcus's is (released − λ)²/4λ, for the mean relaxation energy λ, where the two are within twofold. A capture is inverted if it releases more than the final charge's relaxation energy. Light's energies are vertical ones, between the level and that band's edge. They're given where they lie in the gap and both charges keep the carrier on the defect, and don't show that it glows. A width is at half height, for a Gaussian. It takes one vibration along the line for all those in the cell, and so is narrower than they would give wherever soft and stiff ones both take part. A cross-section is for direct capture by many phonons alone, into one final structure, and is the coefficient over √(3kT/m), with the density-of-states mass. It leaves out capture through excited or hydrogen-like states, other vibrations, Auger capture and light, so a real one can be far larger. The carrier is taken to be in its band, though many oxides trap holes by themselves. A host's atom between the sites, with an empty site beside it, has sometimes just swung aside by about 1 Å, with its bonds whole. A small v is a vacancy.", "notes_with_values_in_HSE06_unless_they_name_another_method": ["Some of these results are doubtful; see the notes after them."], "band_gap_eV": {"HSE06": 8.11, "DD-r²SCAN": 10.15, "HISS": 9.45, "r²SCAN": 7.15}, "level_above_valence_band_eV": {"HSE06": 5.19, "DD-r²SCAN": 6.25, "HISS": 5.92, "r²SCAN": 2.98}, "distance_between_the_minima_u½Å": {"HSE06": 1.66, "DD-r²SCAN": 1.7, "HISS": 1.7, "r²SCAN": 3.66}, "longest_move_of_an_atom_Å": {"HSE06": 0.14, "DD-r²SCAN": 0.14, "HISS": 0.14, "r²SCAN": 0.63}, "part_of_each_relaxation_energy_from_ions_beyond_the_cell_eV": 0.39, "states": [{"charge": 2, "net_spin_μB": 0, "structure_in_HSE06": "One C lies between the sites, with 2 O at 1.50 to 1.51 Å, 2 Al at 1.88 to 2.02 Å and 1 Y at 2.44 Å. One Y lies 0.47 Å from a 6-fold site of Al, with 7 O at 2.09 to 2.88 Å and 1 C at 2.44 Å. A 4-fold site of O is empty, 1.40 Å from the C and 1.45 Å from the Y. Those two atoms are 2.44 Å apart. Of the host's other atoms, these have drawn together: Al–Al from 3.22 to 2.69 Å. Of the host's other atoms, these have drawn apart: O–Al from 1.97 to 2.63 Å.", "relaxation_energy_eV": {"HSE06": 1.42, "DD-r²SCAN": 1.5, "HISS": 1.51, "r²SCAN": 2.04}, "phonon_energy_meV": {"HSE06": 55, "DD-r²SCAN": 56, "HISS": 56, "r²SCAN": 64}, "Huang_Rhys_factor": {"HSE06": 22.0, "DD-r²SCAN": 23.0, "HISS": 23.0, "r²SCAN": 29.0}}, {"charge": 1, "net_spin_μB": 1, "structure_in_HSE06": "One C lies between the sites, with 2 O at 1.52 to 1.53 Å, 2 Al at 1.86 to 2.03 Å and 1 Y at 2.40 Å. One Y lies 0.50 Å from a 6-fold site of Al, with 7 O at 2.11 to 3.03 Å, 1 C at 2.40 Å and 1 Al at 2.73 Å. A 4-fold site of O is empty, 1.42 Å from the C and 1.41 Å from the Y. Those two atoms are 2.40 Å apart. Of the host's other atoms, these have drawn apart: O–Al from 1.97 to 2.59 Å.", "relaxation_energy_eV": {"HSE06": 1.42, "DD-r²SCAN": 1.5, "HISS": 1.5, "r²SCAN": 2.73}, "phonon_energy_meV": {"HSE06": 57, "DD-r²SCAN": 58, "HISS": 58, "r²SCAN": 47}, "Huang_Rhys_factor": {"HSE06": 21.0, "DD-r²SCAN": 23.0, "HISS": 23.0, "r²SCAN": 54.0}}], "electron_capture": {"reaction": "C_O–Y_Al(+2) + e⁻ → C_O–Y_Al(+1)", "centre": "attractive", "energy_released_eV": {"HSE06": 2.92, "DD-r²SCAN": 3.9, "HISS": 3.53, "r²SCAN": 4.17}, "barrier_rests_on_an_extended_curve_in": "DD-r²SCAN", "barrier_on_the_curves_eV": {"r²SCAN": "not found, as the level stops moving"}, "Marcus's_barrier_eV": {"HSE06": 0.4, "DD-r²SCAN": 0.96, "HISS": 0.68, "r²SCAN": 0.33}, "emitted_light_eV": {"HSE06": 1.51, "DD-r²SCAN": 2.4, "HISS": 2.02, "r²SCAN": 1.44}, "its_width_at_0_K_eV": {"HSE06": 0.73, "DD-r²SCAN": 0.75, "HISS": 0.75, "r²SCAN": 0.54}, "absorbed_light_that_frees_the_carrier_eV": {"HSE06": 4.34, "DD-r²SCAN": 5.4, "HISS": 5.03, "r²SCAN": 6.21}, "doubts_on_the_cross_section": "An attractive centre often captures much faster through its hydrogen-like states.", "direct_multiphonon_cross_section_at_300_K_cm²": {"HSE06": 2.1e-17, "DD-r²SCAN": 1.2e-21, "HISS": 1.3e-19}, "its_range_among_the_hybrids_in_decades": 4.2, "in_HSE06": {"coupling_eV_per_u½Å": 0.031, "coupling_taken_at": "C_O–Y_Al(+1)", "Sommerfeld_factor_at_300_K": 20.0, "coefficient_at_300_K_cm³_per_s": 4e-10, "cross_section_cm²": {"150 K": 2.1e-17, "450 K": 3.7e-17}, "its_activation_energy_near_300_K_eV": 0.02}}, "hole_capture": {"reaction": "C_O–Y_Al(+1) + h⁺ → C_O–Y_Al(+2)", "centre": "repulsive", "energy_released_eV": {"HSE06": 5.19, "DD-r²SCAN": 6.25, "HISS": 5.92, "r²SCAN": 2.98}, "barrier_on_the_curves_eV": {"HSE06": "over 2.5", "DD-r²SCAN": "over 2.5", "HISS": "over 2.5"}, "Marcus's_barrier_eV": {"HSE06": "over 2.5", "DD-r²SCAN": "over 2.5", "HISS": "over 2.5", "r²SCAN": 0.04}, "emitted_light_eV": {"HSE06": 3.77, "DD-r²SCAN": 4.75, "HISS": 4.41, "r²SCAN": 0.94}, "its_width_at_0_K_eV": {"HSE06": 0.74, "DD-r²SCAN": 0.76, "HISS": 0.76, "r²SCAN": 0.58}, "absorbed_light_that_frees_the_carrier_eV": {"HSE06": 6.61, "DD-r²SCAN": 7.75, "HISS": 7.42, "r²SCAN": 5.71}, "doubts_on_the_cross_section": "In HSE06 the capture releases over three times its relaxation energy, where one vibration gives far too little, and other routes usually take over.", "direct_multiphonon_cross_section_at_300_K_cm²": {"HSE06": "under 1e-24", "DD-r²SCAN": "under 1e-24", "HISS": "under 1e-24"}, "in_HSE06": {"coupling_eV_per_u½Å": 0.014, "coupling_taken_at": "C_O–Y_Al(+2)", "Sommerfeld_factor_at_300_K": 0.0013}}, "agreement_between_methods": {"the_level_lies": {"in the gap's upper half": "HSE06, DD-r²SCAN and HISS", "in the gap's lower half": "r²SCAN"}, "the_lower_barrier_on_the_curves_is": {"the electron's": "HSE06, DD-r²SCAN and HISS"}, "the_electron's_capture_is": {"inverted": "HSE06, DD-r²SCAN, HISS and r²SCAN"}, "the_hole's_capture_is": {"inverted": "HSE06, DD-r²SCAN, HISS and r²SCAN"}, "range_of_λ_among_the_hybrids_as_percent_of_its_mean": 6}, "atoms_in_HSE06": {"orbital_that_takes_the_carrier": "By Löwdin's projections at x = 0.5 and one k-point, which can make like atoms differ, it has 45% on Y1 (mostly d) and 21% on Al3 (mostly p), and 1% on the half of the atoms that is furthest from the defect.", "bonds_and_near_distances_that_change_most_Å_from_+2_to_+1": ["Y1–Al3 2.90 → 2.73", "O2–Y1 2.875 → 3.030", "O8–Al6 2.088 → 1.947", "Al3–O7 2.005 → 2.099", "Al4–O2 2.082 → 1.991", "O7–Al5 1.992 → 1.903", "O4–Y1 2.093 → 2.154"], "columns": "atom | place at x = 0, in Å from the defect's middle | move to x = 1, in Å | moments at x = 0 and 1, in μB | Bader charges likewise", "nearest_atoms": ["C1 | 0.63 -0.41 -0.98 | -0.04 0.09 -0.04 | 0.00 0.06 | -0.47 -0.56", "Y1 | -0.62 0.82 0.72 | -0.02 -0.07 0.01 | 0.00 0.34 | 2.20 1.91", "O1 | 0.79 -1.50 -1.99 | 0.00 0.03 0.00 | 0.00 -0.01 | -1.44 -1.44", "O2 | 0.71 0.83 -1.83 | 0.06 0.05 -0.12 | 0.00 0.04 | -1.43 -1.43", "Al1 | 2.38 -0.24 -0.32 | -0.06 -0.01 0.01 | 0.00 0.02 | 2.53 2.52", "Al2 | -0.90 -1.72 -1.13 | 0.01 0.02 0.05 | 0.00 0.04 | 2.56 2.56", "O3 | -2.61 1.19 0.20 | -0.03 -0.01 0.00 | 0.00 0.01 | -1.64 -1.66", "O4 | 0.32 2.63 0.22 | 0.02 -0.03 -0.02 | 0.00 0.01 | -1.64 -1.66", "Al3 | -0.80 -1.89 1.74 | 0.07 0.10 -0.04 | 0.00 0.22 | 2.56 2.27", "O5 | -1.44 -0.32 2.46 | -0.04 0.02 0.07 | 0.00 0.04 | -1.66 -1.69", "O6 | 0.81 1.08 2.44 | 0.00 -0.01 0.02 | 0.00 0.01 | -1.67 -1.68", "O7 | -2.14 -1.58 0.28 | -0.09 -0.03 -0.04 | 0.00 0.04 | -1.73 -1.74", "Al4 | 1.63 -0.32 -3.31 | -0.01 0.02 0.00 | 0.00 0.00 | 2.59 2.59", "O8 | 0.91 -1.74 2.34 | 0.05 -0.08 0.10 | 0.00 0.04 | -1.72 -1.75", "Al5 | -3.18 -3.06 1.11 | 0.03 0.03 -0.01 | 0.00 0.00 | 2.59 2.59", "Al6 | 1.65 -3.07 3.77 | 0.00 0.01 0.00 | 0.00 0.01 | 2.59 2.59"]}, "curves_in_HSE06": {"columns": "x | Q in u½Å | the cell's energy in eV above its own minimum, of C_O–Y_Al(+2) | of C_O–Y_Al(+1). Brackets mark a point that the curve leaves out, as one charge's electrons are changing their state there or before it, and a dash one that wasn't obtained.", "points": ["-1.61 | -2.68 | 2.600 | –", "-1.18 | -1.96 | 1.399 | (4.033)", "-0.77 | -1.28 | 0.600 | 3.004", "-0.37 | -0.62 | 0.139 | 1.871", "0.00 | 0.00 | 0.000 | 1.023", "0.25 | 0.42 | 0.063 | 0.585", "0.50 | 0.83 | 0.254 | 0.264", "0.75 | 1.25 | 0.573 | 0.067", "1.00 | 1.66 | 1.022 | 0.000", "1.36 | 2.27 | 1.903 | 0.146", "1.73 | 2.88 | 3.091 | 0.607", "2.11 | 3.51 | 4.584 | 1.407", "2.50 | 4.15 | 6.446 | 2.607"]}, "host_crystal": {"primitive_cell_Å": ["-4.7596 0.0000 0.0000", "2.3798 -4.1219 0.0000", "-2.3798 1.3740 4.3321"], "supercell_matrix": [[-2, -3, -1], [0, 2, -1], [3, 0, -1]], "nearest_image_Å": 12.7, "means_over_directions_in_r²SCAN": {"optical_permittivity": 3.1, "static_permittivity": 10.1, "mean_longitudinal_optical_phonon_meV": 108}, "masses_of_one_band_and_valley_in_HSE06": {"electron": {"density_of_states": 0.38, "harmonic_mean": 0.38}, "hole": {"density_of_states": 2.1, "harmonic_mean": 0.9}}}, "notes_on_the_results": {"notes_with_values_in_HSE06_unless_they_name_another_method": ["In C_O–Y_Al(+2), C has left its site.", "The search for starts, in HSE06 or r²SCAN, met a state well under its own lowest C_O–Y_Al(+2), at this charge or another, in which the host had rearranged further or another defect had formed. That state wasn't taken as a start.", "This C_O–Y_Al(+1) lies 2.18 eV above the lowest that was found at that charge, and so is metastable. The level between the two charges' lowest states is at 3.02 eV from the valence band's edge.", "In C_O–Y_Al(+1), C has left its site.", "The search for starts, in HSE06 or r²SCAN, met a state well under its own lowest C_O–Y_Al(+1), at this charge or another, in which the host had rearranged further or another defect had formed. That state wasn't taken as a start.", "In r²SCAN an atom ended over 0.25 Å from its start, so the values are for another structure than HSE06's.", "In r²SCAN the level stops moving along the line before it reaches the conduction band. An excited state, which an extended curve may follow, or other motions could still take it there, so this doesn't show that electrons are captured slowly.", "In r²SCAN the carrier moves to other atoms on the way to the conduction band, and the curves follow it. Its first orbital might still reach the band.", "In r²SCAN an atom moves by over 0.6 Å, so one straight vibration describes the change only roughly."]}, "run_times": ["HSE06 relaxation and search for lower electronic states in our DFT code, 4 runs (190 atoms): 19 to 33 s each on one H100.", "HSE06 in our DFT code: both charges' relaxations, the points of both curves, and the searches for lower electronic states (190 atoms): 153 s on one H100.", "HSE06 relaxation of the perfect supercell, and band edges in the primitive cell, in our DFT code (190 atoms): 22 s on one H200.", "HSE06 electron–phonon couplings with the band edges in our DFT code (190 atoms): 103 s on one H100.", "DD-r²SCAN in our DFT code: both charges' relaxations, the points of both curves, and the searches for lower electronic states (190 atoms): 194 s on one H100.", "DD-r²SCAN relaxation of the perfect supercell, and band edges in the primitive cell, in our DFT code (190 atoms): 14 s on one H200.", "HISS in our DFT code: both charges' relaxations, the points of both curves, and the searches for lower electronic states (190 atoms): 200 s on one H100.", "HISS relaxation of the perfect supercell, and band edges in the primitive cell, in our DFT code (190 atoms): 28 s on one H200.", "r²SCAN in our DFT code: both charges' relaxations, the points of both curves, and the searches for lower electronic states (190 atoms): 745 s on 32 vCPUs (Intel Xeon 6975P-C).", "r²SCAN relaxation of the perfect supercell, and band edges in the primitive cell, in our DFT code (190 atoms): 12 s on 32 vCPUs (AMD EPYC)."]}